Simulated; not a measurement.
{"property": "hyperfine couplings of a paramagnetic defect, as ESR and ENDOR would see them", "host": "4H-SiC", "formula": "SiC", "defect": "F on a site of C next to Ga on a site of Si", "symbol": "F_C–Ga_Si", "charge": 1, "spin_S": "1/2", "lies_on": "the hexagonal site of Si and the quasi-cubic site of C", "method": "Every coupling is calculated by DFT, and not measured, in the plane-wave PAW program VASP 6.6.1 (a patched build), with the tensors as in Szász, Hornos, Marsman and Gali (Phys. Rev. B 88, 075202). Each is under its method's name: the screened hybrid HSE06; DD-PBE0, an unscreened hybrid with a share of 1/ε∞ = 0.151 of exact exchange (with ε∞ from r²SCAN in our DFT code); the meta-GGA r²SCAN; or the GGA PBEsol. With less exact exchange a trapped carrier tends to spread further. The cell has 160 sites, on r²SCAN's lattice from our DFT code, with the Γ point alone, a cutoff of 405 eV and the PAW files C, F, Ga_d_GW and Si_GW. The starting structure and the spin came from an earlier search over sites, shapes and spins, in r²SCAN and HSE06 in our DFT code. HSE06 relaxed it at that spin, aiming at forces under 0.05 eV/Å. Each method was then made self-consistent at that one structure and spin, from HSE06's orbitals. To show the one k-point's error, which is probably smaller in the hybrids, PBEsol was also run on a 2×2×2 Monkhorst–Pack mesh. The contact term includes VASP's perturbative term for the core's polarisation at C and F, which VASP finds with a GGA's potential in every method. It leaves out the frozen core's polarisation at Ga and Si. The calculation is scalar-relativistic, with no spin–orbit coupling, and so has no g shift and no orbital term. It has no vibrations either. Nuclear spins, moments and abundances are from EasySpin's table, after Stone (IAEA INDC(NDS)-0658 and 0650).", "lab_check": "For nuclei other than transition-metal guests' own, the method passed its check against 73 measured couplings of 45 centres: HSE06's median error in a coupling's size was 7%, with 65 within 30%. DD-PBE0's was 7%, r²SCAN's 10% and PBEsol's 19%. HSE06's median error in 16 measured quadrupole couplings' sizes was 8%, and 58 of 71 centres had the point group of their source's model. Signs weren't checked, and many of the measured values were read from abstracts or from others' tables. Another 8 measured centres have no finished calculation.", "known_error": "In tests in HSE06 on a few centres, the largest coupling of the atom with the most spin changed by up to 7% in a cell twice as large (5 centres, in SiC, AlN, Si₃N₄ and HfO₂), by up to 3% with a higher cutoff and finer grids (9 centres), and by under 1% when relaxed further (10). In the first two of those tests, weaker couplings changed by up to 11% and 6%. All of those were at the Γ point. For five more centres in smaller cells of InGaZnO₄, In₂O₃ and ZnO, three of them at a mean-value point, the higher cutoff and finer grids changed none by over 4%. In narrower gaps the spin reaches further, and the errors are larger: for Se⁺ in Si, in PBEsol, 512 sites on a mesh changed the nearest Si's coupling by about 20%, and a weaker one by over a factor of two. Each PAW file was tested on a few small radicals or free ions, against all-electron X2C in PySCF in the same functional, with the coupling's operator by our own code. Each isotope below has VASP's error in a for the worst test with s-like spin, and for the worst with pure p or d spin, whose a comes from polarisation alone, where there was such a test. Those errors are percentages of the all-electron HSE06 value, and a positive one lies on the side away from zero. With p or d spin, much of r²SCAN's and PBEsol's difference from HSE06 in a is this error in the core's treatment, so b and the atoms' spins compare the functionals more fairly. The field gradients weren't tested in that way. Quadrupole couplings of B, Zn, Ga, Ge and In may be somewhat off. Searching 61 defects again, with three times the random moves, found a lower state at 7 of their 183 stable charges (4%).", "definitions": "Couplings are for H = S·A·I, with the state's whole spin S, and include the sign of the isotope's magnetic moment. The isotropic part a is the contact term. The axial part b is half of the dipolar principal value of largest size, so an axial tensor has a + 2b along its axis and a − b across it. At g = 2, 28.0 MHz splits a line by 1 mT. Vzz is the electric field gradient's principal value of largest size, and η is |Vxx − Vyy|/|Vzz|. In the methods other than HSE06, b and Vzz are from the principal values whose axes lie nearest to HSE06's. An atom's spin is the net spin, in electrons, of all the space that is nearer to it than to any other atom, so a vacancy's is shared among its neighbours. The parts by angular momentum are those within its PAW sphere, which misses much of a diffuse orbital and can take in some of a neighbour's. Places are in Å from the defect's middle. They and the axes are in the Cartesian frame of the primitive cell below. A small v is a vacancy.", "notes": ["In the search this charge was never the lowest, at any Fermi level in the gap, so it would be seen only out of equilibrium, as after light or irradiation."], "structure_in_HSE06": {"in_words": "One Ga lies on a 4-fold site of Si, with 3 C at 1.94 to 1.95 Å and 1 F at 2.37 Å. One F lies 0.54 Å from a 4-fold site of C, with 2 Si at 1.87 to 1.88 Å and 1 Ga at 2.37 Å. Those two atoms are 2.37 Å apart.", "atoms_as_element_x_y_z_spin": ["Ga -1.01 0.33 0.52 0.06", "F 1.01 -0.33 -0.52 0.12", "Si 2.45 0.36 0.46 0.03", "Si 0.75 -0.61 -2.36 0.02", "C -2.44 -0.73 -0.25 0.01", "C -0.81 0.22 2.45 0.01", "C -0.79 2.10 -0.25 0.00", "Si 0.69 -2.65 0.54 0.40"]}, "spin_on_all_atoms_by_element": {"HSE06": {"C": 0.2, "F": 0.12, "Ga": 0.06, "Si": 0.61}, "DD-PBE0": {"C": 0.21, "F": 0.12, "Ga": 0.06, "Si": 0.61}, "r²SCAN": {"C": 0.2, "F": 0.12, "Ga": 0.06, "Si": 0.62}, "PBEsol": {"C": 0.24, "F": 0.11, "Ga": 0.07, "Si": 0.58}, "PBEsol on the mesh": {"C": 0.24, "F": 0.11, "Ga": 0.06, "Si": 0.59}}, "isotopes": {"¹⁹F": {"I": "1/2", "γ/2π_MHz/T": 40.078, "natural_abundance_percent": 100.0, "tests_on_radicals": {"with s-like spin": {"all_electron_a_in_HSE06_MHz": 999, "VASP's_error_percent": {"HSE06": -1, "r²SCAN": 7, "PBEsol": 0}}, "with pure p spin": {"all_electron_a_in_HSE06_MHz": 153, "VASP's_error_percent": {"HSE06": 32, "r²SCAN": 205, "PBEsol": 59}}, "VASP's_error_in_b_in_HSE06_percent": 1}}, "⁶⁹Ga": {"I": "3/2", "γ/2π_MHz/T": 10.248, "Q_barn": 0.171, "natural_abundance_percent": 60.108, "tests_on_radicals": {"with s-like spin": {"all_electron_a_in_HSE06_MHz": 1783, "VASP's_error_percent": {"HSE06": -1, "r²SCAN": -3, "PBEsol": 0}}, "with pure p spin": {"all_electron_a_in_HSE06_MHz": -310, "VASP's_error_percent": {"HSE06": 22, "r²SCAN": 31, "PBEsol": 5}}, "VASP's_error_in_b_in_HSE06_percent": -2}}, "²⁹Si": {"I": "1/2", "γ/2π_MHz/T": -8.465, "natural_abundance_percent": 4.6832, "tests_on_radicals": {"with s-like spin": {"all_electron_a_in_HSE06_MHz": -416, "VASP's_error_percent": {"HSE06": 1, "r²SCAN": -5, "PBEsol": 2}}, "with pure p spin": {"all_electron_a_in_HSE06_MHz": -145, "VASP's_error_percent": {"HSE06": 3, "r²SCAN": -15, "PBEsol": 8}}, "VASP's_error_in_b_in_HSE06_percent": -1}}, "¹³C": {"I": "1/2", "γ/2π_MHz/T": 10.708, "natural_abundance_percent": 1.07, "tests_on_radicals": {"with s-like spin": {"all_electron_a_in_HSE06_MHz": 288, "VASP's_error_percent": {"HSE06": 1, "r²SCAN": 9, "PBEsol": 5}}, "with pure p spin": {"all_electron_a_in_HSE06_MHz": 83.2, "VASP's_error_percent": {"HSE06": 5, "r²SCAN": 40, "PBEsol": 19}}, "VASP's_error_in_b_in_HSE06_percent": 3}}}, "about_the_shells": "No symmetry was imposed on the runs. The approximate point group has those of the crystal's operations that keep the nearby atoms within 0.07 Å (0.2 Å in a flexible network, if its bonds match), and the main spins and their couplings within 15%, in HSE06 or on a mesh if one was run. Spins and tensors are averaged over it, since the supercell and its k-point often have less symmetry than the defect. Where they split like nuclei by more than that, the group found is too low. A shell is the nuclei of one element that lie about as far from the defect's middle and whose principal values match within about 5% of the largest, by symmetry or by chance. Its values are their mean, and its place, neighbours and axis are those of one of them. Only the defect's own atoms, those with the most spin and the most strongly coupled are given, and none that lies nearly as close to the defect's image in the next cell. The values are for one frozen structure, whose spin can be gathered on fewer atoms than ESR finds. A real centre that hops or tunnels between like distortions shows their average, and one on another of the host's sites may differ.", "approximate_point_group": "C1", "shells": [{"nucleus": "¹⁹F", "count": 1, "role": "the defect's own", "place_Å": "1.01 -0.33 -0.52", "from_the_nearest_atom_with_the_most_spin_Å": 2.57, "neighbours": "2 Si at 1.87 to 1.88 Å", "spin_on_each_atom": {"HSE06": 0.12, "DD-PBE0": 0.118, "r²SCAN": 0.117, "PBEsol": 0.113, "PBEsol on the mesh": 0.11}, "spin_in_its_sphere_in_HSE06": {"s": 0.016, "p": 0.02}, "isotropic_a_MHz": {"HSE06": 1667, "DD-PBE0": 1683, "r²SCAN": 1630, "PBEsol": 1717, "PBEsol on the mesh": 1641}, "core's_part_of_a_in_HSE06_MHz": -4.21, "axial_b_MHz": {"HSE06": 59.9, "DD-PBE0": 57.9, "r²SCAN": 62.2, "PBEsol": 51.8, "PBEsol on the mesh": 49.9}, "principal_values_in_HSE06_MHz": [1787, 1609, 1605], "axis_of_b_in_HSE06": "0.31 0.76 -0.57"}, {"nucleus": "⁶⁹Ga", "count": 1, "role": "the defect's own", "place_Å": "-1.01 0.33 0.52", "from_the_nearest_atom_with_the_most_spin_Å": 3.44, "neighbours": "3 C at 1.94 to 1.95 Å", "spin_on_each_atom": {"HSE06": 0.059, "DD-PBE0": 0.061, "r²SCAN": 0.058, "PBEsol": 0.066, "PBEsol on the mesh": 0.059}, "spin_in_its_sphere_in_HSE06": {"s": 0.003, "p": 0.03, "d": 0.001}, "isotropic_a_MHz": {"PBEsol": 57.0, "PBEsol on the mesh": 28.9}, "axial_b_MHz": {"HSE06": 17.8, "DD-PBE0": 19.2, "r²SCAN": 18.4, "PBEsol": 22.0, "PBEsol on the mesh": 19.4}, "principal_values_in_HSE06_MHz": [74.0, 21.1, 20.0], "axis_of_b_in_HSE06": "0.86 -0.38 -0.33", "quadrupole_coupling_eQVzz/h_MHz": {"HSE06": 110, "DD-PBE0": 108, "r²SCAN": 109, "PBEsol": 104, "PBEsol on the mesh": 105}, "η_in_HSE06": 0.03}, {"nucleus": "²⁹Si", "count": 1, "role": "the one with the most spin in HSE06", "place_Å": "0.69 -2.65 0.54", "neighbours": "3 C at 1.85 to 1.86 Å", "spin_on_each_atom": {"HSE06": 0.4, "DD-PBE0": 0.38, "r²SCAN": 0.407, "PBEsol": 0.324, "PBEsol on the mesh": 0.33}, "spin_in_its_sphere_in_HSE06": {"s": 0.03, "p": 0.167, "d": 0.002}, "isotropic_a_MHz": {"HSE06": -253, "DD-PBE0": -231, "r²SCAN": -308, "PBEsol": -188, "PBEsol on the mesh": -180}, "axial_b_MHz": {"HSE06": -55.6, "DD-PBE0": -53.3, "r²SCAN": -56.4, "PBEsol": -46.0, "PBEsol on the mesh": -47.1}, "principal_values_in_HSE06_MHz": [-364, -198, -197], "axis_of_b_in_HSE06": "-0.01 0.95 -0.31"}, {"nucleus": "²⁹Si", "count": 1, "place_Å": "0.72 -0.67 2.96", "from_the_nearest_atom_with_the_most_spin_Å": 3.14, "neighbours": "4 C at 1.84 to 1.90 Å", "spin_on_each_atom": {"HSE06": 0.016, "DD-PBE0": 0.016, "r²SCAN": 0.015, "PBEsol": 0.016, "PBEsol on the mesh": 0.017}, "spin_in_its_sphere_in_HSE06": {"s": 0.009, "p": 0.003, "d": 0.001}, "isotropic_a_MHz": {"HSE06": -80.5, "DD-PBE0": -81.4, "r²SCAN": -80.7, "PBEsol": -82.7, "PBEsol on the mesh": -87.1}, "axial_b_MHz": {"HSE06": -1.24, "DD-PBE0": -1.21, "r²SCAN": -1.19, "PBEsol": -1.17, "PBEsol on the mesh": -1.07}, "principal_values_in_HSE06_MHz": [-83.0, -79.4, -79.2], "axis_of_b_in_HSE06": "-0.14 0.73 0.67"}, {"nucleus": "²⁹Si", "count": 1, "caution": "Some of these results are doubtful; see the notes after them.", "place_Å": "2.27 -5.11 0.43", "from_the_nearest_atom_with_the_most_spin_Å": 2.92, "neighbours": "4 C at 1.87 to 1.90 Å", "spin_on_each_atom": {"HSE06": 0.023, "DD-PBE0": 0.023, "r²SCAN": 0.022, "PBEsol": 0.023, "PBEsol on the mesh": 0.02}, "spin_in_its_sphere_in_HSE06": {"s": 0.004, "p": 0.004, "d": 0.004}, "isotropic_a_MHz": {"HSE06": -38.9, "DD-PBE0": -38.9, "r²SCAN": -40.5, "PBEsol": -38.6, "PBEsol on the mesh": -23.7}, "axial_b_MHz": {"HSE06": -1.77, "DD-PBE0": -1.69, "r²SCAN": -1.9, "PBEsol": -1.42, "PBEsol on the mesh": -1.33}, "principal_values_in_HSE06_MHz": [-42.5, -37.7, -36.6], "axis_of_b_in_HSE06": "0.44 0.77 -0.47", "notes_on_the_results": {"caution": ["Between the one k-point and the mesh, PBEsol differs by over a third in this shell's largest hyperfine coupling, so every method is rough there."]}}, {"nucleus": "²⁹Si", "count": 1, "place_Å": "-0.83 -5.13 0.43", "from_the_nearest_atom_with_the_most_spin_Å": 2.91, "neighbours": "4 C at 1.88 to 1.89 Å", "spin_on_each_atom": {"HSE06": 0.022, "DD-PBE0": 0.021, "r²SCAN": 0.021, "PBEsol": 0.021, "PBEsol on the mesh": 0.022}, "spin_in_its_sphere_in_HSE06": {"s": 0.004, "p": 0.004, "d": 0.005}, "isotropic_a_MHz": {"HSE06": -32.5, "DD-PBE0": -31.6, "r²SCAN": -33.7, "PBEsol": -29.0, "PBEsol on the mesh": -29.3}, "axial_b_MHz": {"HSE06": -2.07, "DD-PBE0": -1.98, "r²SCAN": -2.17, "PBEsol": -1.68, "PBEsol on the mesh": -1.76}, "principal_values_in_HSE06_MHz": [-36.6, -31.0, -29.8], "axis_of_b_in_HSE06": "-0.37 0.82 -0.44"}, {"nucleus": "¹³C", "count": 1, "place_Å": "-2.36 -6.00 -0.20", "from_the_nearest_atom_with_the_most_spin_Å": 4.59, "neighbours": "4 Si at 1.88 to 1.89 Å", "spin_on_each_atom": {"HSE06": 0.014, "DD-PBE0": 0.014, "r²SCAN": 0.015, "PBEsol": 0.015, "PBEsol on the mesh": 0.015}, "spin_in_its_sphere_in_HSE06": {"s": 0.002, "p": 0.007}, "isotropic_a_MHz": {"HSE06": 15.9, "DD-PBE0": 15.9, "r²SCAN": 17.1, "PBEsol": 15.8, "PBEsol on the mesh": 15.7}, "core's_part_of_a_in_HSE06_MHz": -1.03, "axial_b_MHz": {"HSE06": 1.3, "DD-PBE0": 1.31, "r²SCAN": 1.35, "PBEsol": 1.33, "PBEsol on the mesh": 1.35}, "principal_values_in_HSE06_MHz": [18.5, 14.6, 14.6], "axis_of_b_in_HSE06": "0.62 0.74 0.25"}, {"nucleus": "¹³C", "count": 1, "place_Å": "-0.85 -3.35 -0.20", "from_the_nearest_atom_with_the_most_spin_Å": 1.85, "neighbours": "4 Si at 1.85 to 1.89 Å", "spin_on_each_atom": {"HSE06": 0.036, "DD-PBE0": 0.036, "r²SCAN": 0.034, "PBEsol": 0.036, "PBEsol on the mesh": 0.035}, "spin_in_its_sphere_in_HSE06": {"s": 0.001, "p": 0.011}, "isotropic_a_MHz": {"HSE06": 4.91, "DD-PBE0": 3.8, "r²SCAN": 8.66, "PBEsol": 1.32, "PBEsol on the mesh": 1.99}, "core's_part_of_a_in_HSE06_MHz": -2.47, "axial_b_MHz": {"HSE06": 3.57, "DD-PBE0": 3.55, "r²SCAN": 3.63, "PBEsol": 3.41, "PBEsol on the mesh": 3.24}, "principal_values_in_HSE06_MHz": [12.0, 1.42, 1.26], "axis_of_b_in_HSE06": "0.40 0.91 -0.07"}], "agreement_between_methods": {"about": "Each is against HSE06. The overlap is 1 − Σ|s − s′|/Σ(|s| + |s′|) over all atoms, and is 1 where their spins are the same. The counts and the mean are over the shells above that have a principal value of 5 MHz or more in HSE06, and the mean is of the changes' sizes, in the principal value whose axis lies nearest to that of HSE06's largest.", "DD-PBE0": {"overlap_of_the_atoms'_spins": 0.98, "shells_with_the_same_sign_of_a": "8 of 8", "same_strongest_shell": true, "mean_change_in_the_largest_principal_value_percent": 4}, "r²SCAN": {"overlap_of_the_atoms'_spins": 0.98, "shells_with_the_same_sign_of_a": "8 of 8", "same_strongest_shell": true, "mean_change_in_the_largest_principal_value_percent": 12}, "PBEsol": {"overlap_of_the_atoms'_spins": 0.91, "shells_with_the_same_sign_of_a": "8 of 8", "same_strongest_shell": true, "mean_change_in_the_largest_principal_value_percent": 14}}, "host_crystal": {"space_group": "P6_3mc", "primitive_cell_Å": ["3.0779 0.0000 0.0000", "-1.5390 2.6655 0.0000", "0.0000 0.0000 10.0772"], "supercell_matrix": [[0, 4, 0], [2, -1, -1], [-5, -2, 0]], "nearest_image_Å": 12.3}, "run_times": ["a rough start in PBEsol or PBEsol+U, an HSE06 relaxation, and the couplings in HSE06 and then in the three other methods, and in PBEsol on a mesh, in VASP (160 atoms): 4,971 s on 16 vCPUs (AMD EPYC)."]}